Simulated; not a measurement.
{"step": "AlH* → Al* + H*", "face": "RuAl(100)", "about": "Part of a network of reactions for the thermal atomic layer deposition of RuAl on itself. The slab was cut from the crystal at rev-vdW-DF2's lattice (a = 2.993 Å), and is 8.8 Å thick, with its lowest 57% of atoms held and Al outermost. In rev-vdW-DF2 it had the lowest surface energy of 8 endings of 5 low-index faces that aren't polar, each in its smallest cell, at chemical potentials midway between those of the film's equilibria with its two neighbouring solids. In rev-vdW-DF2's tests of this slab with Cl, CO and an adatom, a finer k-mesh than the energies' moved an energy of adsorption by up to 0.02 eV (0.9%), a wider cell (where the site was the same) by 0.02 eV (0.9%), and more held layers by 0.02 eV (1.2%), where the percentages are of those energies' mean size.", "method": "Plane-wave PAW DFT in our DFT code. rev-vdW-DF2 made the structures and vibrations, from starts that learned potentials proposed, and r²SCAN+rVV10, optB88-vdW and RPBE are single points on those structures. optB88-vdW is close kin to rev-vdW-DF2, so their agreement shows little, and RPBE has no dispersion, so it binds large fragments too weakly. A star marks what is adsorbed. Each fragment is alone in its cell on a clean face, where a film that grows is crowded and rough. Energies are electronic, with no zero-point energy unless they say so. The slab is Al48Ru36, with its lowest 48 atoms held, in a cell of 1.07 nm² by 25 Å, with a dipole correction. Its k-mesh is 2×2 shifted for structures and 3×3 for energies, which are extrapolated from a Gaussian smearing of 0.2 eV. Each energy had a search for lower electronic states. rev-vdW-DF2's also tested for a magnet, and the other methods have spin only where it found one. Wavenumbers are with the slab held still, so by the reduced mass the stretch of a bond to one of its atoms is too low, by up to about half where that atom is much the lighter. Reactants and products are each at their lowest found, and apart, from runs that aren't among those timed here. Atoms count as bonded within 1.22 times the sum of their covalent radii plus 0.1 Å, and hollows of different stacking aren't told apart.", "search": "The learned potential PET-MAD began 18 scans and 40 guesses with the bonds half made, and refined the lowest, which it also tried at 24 other places. Another learned potential climbed from 32 copies of the lowest tops. DFT tried 2 of the lowest paths, and a lower one may exist. Moves between sites and conformers are taken to be faster than the step. One calculator jumped between all these structures, which is the likely cause of any warning on its trajectory's energy.", "known_errors": ["Against 15 barriers of small molecules on Ru, Rh, Ir and NiAl, derived from measurements (three are those of functionals that match molecular beams, one of them RPBE), the mean absolute error was 0.41 eV (46% of the mean size) in rev-vdW-DF2, 0.50 (55%) in r²SCAN+rVV10, 0.35 (39%) in optB88-vdW and 0.16 (18%) in RPBE. On average rev-vdW-DF2 put the 7 from the gas 0.56 eV (77%) too low, the 5 splittings on the surface 0.29 eV (31%) too low and the 3 recombinations 0.28 eV (22%) too high. In rev-vdW-DF2, 29 differences between them of over 0.2 eV (0.87 on average) were 58% off, and 86% had the right sign. So rev-vdW-DF2 missed our pass mark (0.2 eV and 25%, with differences under 50% off and 85% right in sign). RPBE met it. Trends between faces are barely tested. No measured case had a halogen, a precursor or a large ligand, or was on Mo or a silicide.", "In all 26 whole reactions that were checked against tabulated enthalpies (of metal halides, carbonyls and RuO₄), all four methods put the way from the gaseous precursor to the film too far uphill, by a mean 1.6 to 1.9 eV a molecule (47% to 57% of the mean size). Their spread doesn't show this error, and how it's shared among the steps is unknown.", "A random 162 steps were searched again on PET-MAD alone, about three times as hard and from another seed. In rev-vdW-DF2 its top was over 0.1 eV lower (about 14% of a typical barrier) in 24, and that much higher in 11. Only 10 of the lower ones were converged saddles that lead to the products, and those were at most 0.5 eV lower.", "As a test of the program alone, VASP made r²SCAN+rVV10 single points on the same structures for 1099 steps of smaller fragments without spin. Its barriers differed from our DFT code's by a mean 0.004 eV (0.6% of their mean size), and by at most 0.03."], "outcome": "The top is a saddle that was converged on DFT's forces, with a negative curvature along its mode. DFT relaxations from its two sides gave the structures before and after it. Those could stop at 0.05 eV/Å, so either may be a shelf and no true minimum.", "top_above_the_reactants_eV": {"rev-vdW-DF2": 0.68, "r²SCAN+rVV10": 0.93, "optB88-vdW": 0.61, "RPBE": 0.7, "range": "0.32 eV, 44% of their mean size (0.32 eV without RPBE)"}, "reaction_energy_eV": {"rev-vdW-DF2": 0.35, "r²SCAN+rVV10": 0.51, "optB88-vdW": 0.31, "RPBE": 0.26, "range": "0.25 eV, 70% of their mean size (0.20 eV without RPBE)", "signs": "agree"}, "rates": {"about": "By transition-state theory, at kT/h over the highest in free energy of the top and the two sides, with no tunnelling, diffusion or count of equivalent paths. Where two fragments meet, a constant is per site, and is to be multiplied by both coverages. The adsorbate's atoms vibrate harmonically on a rigid slab, with imaginary modes and those under 50 cm⁻¹ raised to that, which understates the entropy of what is loosely bound.", "°C": [200, 300, 400], "forward": {"rev-vdW-DF2_zero_point_change_to_the_top_eV": -0.02, "rev-vdW-DF2_prefactor_over_the_top_at_300_°C_per_s": "3.3e+12", "log10_rate_constant_per_s": {"rev-vdW-DF2": [5.4, 6.7, 7.6], "r²SCAN+rVV10": [2.8, 4.5, 5.7], "optB88-vdW": [6.2, 7.3, 8.1], "RPBE": [5.2, 6.5, 7.5], "range": [3.4, 2.8, 2.4], "range_without_RPBE": [3.4, 2.8, 2.4]}}, "backward": {"rev-vdW-DF2_zero_point_change_to_the_top_eV": -0.01, "rev-vdW-DF2_prefactor_over_the_top_at_300_°C_per_s": "3.1e+12", "log10_rate_constant_per_s": {"rev-vdW-DF2": [9.1, 9.7, 10.1], "r²SCAN+rVV10": [8.2, 8.9, 9.5], "optB88-vdW": [9.4, 9.9, 10.3], "RPBE": [7.9, 8.7, 9.3], "range": [1.5, 1.2, 1.0], "range_without_RPBE": [1.2, 1.0, 0.8]}}}, "in_rev-vdW-DF2": {"apart": {"AlH*": "Al to 4 Al; H to 1 Al", "Al*": "Al to 4 Al", "H*": "H to 1 Al"}, "along_the_path": {"before": {"eV_against_the_top_on_the_structures_mesh": -0.68, "parting_Al1–H2_Å": 1.77, "bonded": "Al to 4 Al; H to 1 Al"}, "top": {"eV_against_the_top_on_the_structures_mesh": 0.0, "parting_Al1–H2_Å": 3.46, "bonded": "Al to 2 Al; H to 1 Al"}, "after": {"eV_against_the_top_on_the_structures_mesh": -0.29, "parting_Al1–H2_Å": 4.72, "bonded": "Al to 4 Al; H to 1 Al"}}, "at_the_top": {"bonds_to_the_slab_Å": {"Al1–Al(s)": [2.6, 2.61], "H2–Al(s)": [1.62]}, "bader_charge_e": -0.83, "bader_charges_e": {"Al1": -0.07, "H2": -0.76}, "work_function_eV": {"clean": 3.36, "with_it": 4.03}, "largest_move_of_a_slab_atom_Å": 0.31, "wavenumbers_cm-1": "52i 184 209 482 502 1678", "structure_Å": "Al1 0.00 0.00 2.14; H2 0.52 3.42 1.94; Al(s) -1.23 1.02 0.09; Al(s) 1.45 -0.74 0.10; Al(s) 0.53 3.42 0.31"}}, "run_times": ["a search for a fragment's poses with the learned potential PET-MAD (86 atoms): 119 s on 16 vCPUs (AMD EPYC).", "a search for a step's saddles with the learned potential PET-MAD (86 atoms): 617 s on 16 vCPUs (AMD EPYC).", "rev-vdW-DF2 search for a saddle and its ends in our DFT code, with the learned potential PET-MAD choosing the steps (86 atoms): 549 s on 16 vCPUs (AMD EPYC).", "rev-vdW-DF2 relaxation of a slab in our DFT code (84 atoms): 28 s on 16 vCPUs (AMD EPYC).", "rev-vdW-DF2 single point on a slab in our DFT code, with a search for lower electronic states, 3 runs (84 to 86 atoms): 19 to 348 s each on 16 vCPUs (AMD EPYC).", "r²SCAN+rVV10 single point on a slab in our DFT code, with a search for lower electronic states, 2 runs (84 to 86 atoms): 89 to 166 s each on 16 vCPUs (AMD EPYC).", "optB88-vdW single point on a slab in our DFT code, with a search for lower electronic states, 2 runs (84 to 86 atoms): 42 to 63 s each on 16 vCPUs (AMD EPYC).", "RPBE single point on a slab in our DFT code, with a search for lower electronic states, 2 runs (84 to 86 atoms): 21 to 59 s each on 16 vCPUs (AMD EPYC).", "searches for saddles and their ends with a learned potential, and not DFT (86 atoms): 17 s on one shared H100.", "rev-vdW-DF2 force constants of an adsorbate by finite differences in our DFT code (86 atoms): 172 s on 16 vCPUs (AMD EPYC)."]}